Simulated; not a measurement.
{"material": "Hf0.5Zr0.5O2 with Ca on 6.25% of the cation sites and Ta on 12.5% of the cation sites, stress-free", "series": ["Hf0.5Zr0.5O2 with 2 X on cation sites and 4 Ta on cation sites, in a cell of 32 formula units, stress-free: the element X changes", "Hf0.5Zr0.5O2 with n Ca on cation sites and 2n Ta on cation sites, in a cell of 32 formula units, stress-free: the number n changes", "Fluorite oxides with 2 Ca on cation sites and 4 Ta on cation sites, in a cell of 32 formula units, stress-free: the host changes"], "method": "Plane-wave PAW DFT in our DFT code, with static nuclei, in a neutral periodic cell of 32 formula units, Hf13Zr13Ta4Ca2O64. Structures were searched with the learned potential PET-MAD, which also proposed the steps, and relaxed on r²SCAN+rVV10's forces at the k-point (¼, ¼, ¼). Values in r²SCAN, PBEsol and LDA are each relaxed again in that functional, on its own lattice, and HSE06's are single points on the r²SCAN+rVV10 structures. Energies, gaps and charges are taken on four k-points that include Γ, after a search for lower electronic states, which also tries spin in the main method, and in the others if the gap is narrow. A gap is between the last filled and the first empty level there, a defect's included. The smooth cutoff is centred at 570 eV, or 510 eV in HSE06. The cell's edges are free and its angles held. The polar phase's long axis is a, its polar and spacer layers alternate along b, and its polar axis is c. Space groups are those of the pure oxides. The starting state was tested for a plateau by relaxing its atoms further, towards 0.001 eV/Å, and then its cell if they moved, and any fall of over 0.5 meV per formula unit was kept. The reversed states and any minimum on a route weren't tested so. The cations are in one fixed quasi-random arrangement. Coordinations are Hoppe's effective ones, with their weighted bond lengths. The dopants' and vacancies' sites aren't searched again in the reversed state, so it can differ in energy. Uniform reversal is a climbing elastic band on which the rows of anions along c are held in step, as is the ions' net shift along a and b. The atoms are otherwise free. A barrier is its top over the starting state. That top wasn't tested for a second unstable direction, so a lower way may lie beside it. The polarisation is half the charge that a reversal moves along c, by Berry phases. Those phases, and the images' and the reversed state's energies, are at (¼, ¼, ¼). The steepest slope is the field along c at which the band's own path would run downhill throughout. Nothing is relaxed in a field, so it only estimates the intrinsic coercive field. Real films switch by nuclei and moving walls, at lower fields. The free path holds no atoms, and its barrier depends on the cell's size. It was searched with PET-MAD, on which its way between the saddles rests. The other methods have only the saddle that is highest in the main one.", "known_errors": ["The checks against measurements give mean differences, for r²SCAN+rVV10 unless another method is named. Our marks were set beforehand. A value's is in brackets, and changes between compositions or stresses have to be within 50% of their size, with 80% going the right way.", "The polarisation by the tetragonal route, against spontaneous ones inferred from Y-doped HfO2 films: 12% off on 3 values (mark 20%). This met our marks.", "That polarisation, against √3 times the remanent one of (111) HfO2 films with Ce, Y or Zr: 2.1 times as large on 5 values (mark 20%); the changes are 46% off; 2 of 2 go the right way. This missed our marks. A remanent value counts only the part of a film that is polar and switches.", "The steepest slope of a uniform reversal's energy against its polarisation, on the route where it's least, against the coercive fields along c of (111) HfO2 films with Ce, Y or Zr: 7.7 times as large on 5 values (mark 50%). This missed our marks. Films switch by nuclei and moving walls.", "Barriers have no measured values. Other dopants weren't checked, nor the effects of vacancies or strain.", "VASP's r²SCAN+rVV10 differs by 4% on 22 barriers (of 74 meV per formula unit on average).", "In undoped crystals, on 24 barriers (of 106 meV per formula unit on average), the differences from the RPA are 5% for r²SCAN+rVV10, 7% for r²SCAN, 5% for PBEsol, 9% for LDA and 12% for HSE06.", "The free path is searched twice, the second time harder, and the lower sound one is kept. ", "Our DFT code warns that the Berry phases' mesh is coarse, but 2×2×4 k-points changed 15 polarisations by 0.3% at most.", "Another quasi-random arrangement of the dopants changed 48 uniform barriers by 11% on average, and 37 meV per formula unit at most."], "doubts": ["Some of these results are doubtful; see the notes after them."], "starting_state": {"r²SCAN+rVV10": {"a_b_c_A": [5.254, 5.033, 5.069], "volume_per_cation_site_A3": 33.51, "by_element": {"Ta": {"coordination": 6.5, "bond_A": 2.043, "bader_charge_e": 3.03}, "Hf": {"coordination": 6.7, "bond_A": 2.129, "bader_charge_e": 2.73}, "Zr": {"coordination": 6.6, "bond_A": 2.14, "bader_charge_e": 2.69}, "Ca": {"coordination": 6.7, "bond_A": 2.29, "bader_charge_e": 1.58}, "O": {"coordination": 3.3, "bond_A": 2.123, "bader_charge_e": -1.34}}, "mean_anion_shifts_from_fluorite_A": {"tetragonal_along_a": 0.355, "polar_along_c": 0.282, "antipolar_along_c": 0.285}}, "gap_eV": {"r²SCAN+rVV10": 3.97, "HSE06": 5.06}}, "uniform_reversal": {"by the tetragonal structure": {"motion": "The threefold oxygens go back through their fluorite sites, and the same layers end polar.", "barrier_meV_per_formula_unit": {"r²SCAN+rVV10": 52.5, "PBEsol": 51.1, "LDA": 47.7, "HSE06": 47.6}, "polarisation_uC_per_cm2": {"r²SCAN+rVV10": 53.0, "r²SCAN": 50.6, "PBEsol": 53.5, "LDA": 56.1}, "steepest_slope_as_a_field_there_and_back_MV_per_cm": {"r²SCAN+rVV10": [12.9, 11.5], "PBEsol": [12.5, 11.5], "LDA": [12.5, 14.7]}, "reversed_state's_energy_meV_per_formula_unit": {"r²SCAN+rVV10": -14.8, "r²SCAN": -14.7, "PBEsol": -13.3, "LDA": -13.5}, "no_field": "In r²SCAN the band takes another way, or is too irregular for one.", "r²SCAN+rVV10": {"tetragonal_minimum": "a distorted one, in which only 58% of the Hf and Zr that could have eight bonds keep them", "anions'_mean_travel_against_the_cations_A": 0.569, "effective_charge_of_an_anion_over_that_travel_e": -1.95, "images": {"charge_switched_uC_per_cm2": [0.0, 7.5, 15.1, 22.6, 30.0, 37.7, 43.5, 54.9, 65.2, 76.9, 87.5, 97.2, 106.0], "energy_meV_per_formula_unit": [0.0, 9.1, 28.3, 46.3, 52.5, 43.9, 34.7, 41.6, 46.2, 39.3, 18.2, -4.1, -14.8], "largest_force_left_eV_per_A": 0.04}}, "top": {"r²SCAN+rVV10": {"a_b_c_A": [5.237, 5.067, 5.082], "volume_per_cation_site_A3": 33.72, "by_element": {"Ta": {"coordination": 5.5, "bond_A": 1.993, "bader_charge_e": 3.02}, "Hf": {"coordination": 6.3, "bond_A": 2.12, "bader_charge_e": 2.73}, "Zr": {"coordination": 6.3, "bond_A": 2.134, "bader_charge_e": 2.69}, "Ca": {"coordination": 7.3, "bond_A": 2.331, "bader_charge_e": 1.59}, "O": {"coordination": 3.0, "bond_A": 2.112, "bader_charge_e": -1.34}}, "mean_anion_shifts_from_fluorite_A": {"tetragonal_along_a": 0.311, "polar_along_c": 0.112, "antipolar_along_c": 0.077}}, "gap_eV": {"r²SCAN+rVV10": 4.18, "HSE06": 5.31}}}, "with the layers changing roles": {"motion": "The spacer layers turn polar as the polar ones turn into spacers. Halfway is the Pbcn structure, or the tetragonal one where the antipolar shift vanishes.", "barrier_meV_per_formula_unit": {"r²SCAN+rVV10": 56.4, "r²SCAN": 47.7, "HSE06": 44.6}, "polarisation_uC_per_cm2": {"r²SCAN+rVV10": 53.4, "r²SCAN": 51.0, "PBEsol": 53.7, "LDA": 56.2}, "steepest_slope_as_a_field_there_and_back_MV_per_cm": {"r²SCAN+rVV10": [9.6, 10.3], "r²SCAN": [8.9, 8.2]}, "reversed_state's_energy_meV_per_formula_unit": {"r²SCAN+rVV10": 4.7, "r²SCAN": 4.8, "PBEsol": 4.0, "LDA": 4.1}, "no_field": "In PBEsol and LDA the band takes another way, or is too irregular for one.", "antipolar_shift_near_halfway_A": {"r²SCAN+rVV10": 0.15, "r²SCAN": 0.18, "PBEsol": 0.16, "LDA": 0.04}, "r²SCAN+rVV10": {"anions'_mean_travel_against_the_cations_A": 0.569, "effective_charge_of_an_anion_over_that_travel_e": -1.96, "images": {"charge_switched_uC_per_cm2": [0.0, 5.5, 11.6, 18.7, 26.6, 35.1, 44.2, 54.7, 62.5, 73.6, 83.3, 91.9, 97.7, 102.5, 105.6, 106.8], "energy_meV_per_formula_unit": [0.0, 4.9, 16.0, 30.1, 42.9, 51.2, 54.5, 56.0, 56.5, 53.6, 44.0, 27.9, 15.7, 7.5, 5.0, 4.7], "largest_force_left_eV_per_A": 0.07}}, "top": {"r²SCAN+rVV10": {"a_b_c_A": [5.284, 5.059, 5.087], "volume_per_cation_site_A3": 34.0, "by_element": {"Ta": {"coordination": 6.1, "bond_A": 2.019, "bader_charge_e": 3.04}, "Hf": {"coordination": 6.2, "bond_A": 2.115, "bader_charge_e": 2.73}, "Zr": {"coordination": 6.2, "bond_A": 2.127, "bader_charge_e": 2.69}, "Ca": {"coordination": 6.9, "bond_A": 2.308, "bader_charge_e": 1.58}, "O": {"coordination": 3.1, "bond_A": 2.11, "bader_charge_e": -1.34}}, "mean_anion_shifts_from_fluorite_A": {"tetragonal_along_a": 0.335, "polar_along_c": -0.046, "antipolar_along_c": 0.154}}, "gap_eV": {"r²SCAN+rVV10": 3.87, "HSE06": 5.01}}}, "across the cation planes": {"motion": "The threefold oxygens go on through a plane of cations, by the Pbcm structure. That moves charge the opposite way to the other two routes.", "barrier_meV_per_formula_unit": {"r²SCAN+rVV10": 144.0, "r²SCAN": 154.9, "PBEsol": 142.6, "LDA": 140.1, "HSE06": 171.7}, "polarisation_uC_per_cm2": {"r²SCAN+rVV10": 68.0, "r²SCAN": 69.7, "PBEsol": 67.9, "LDA": 67.4}, "steepest_slope_as_a_field_there_and_back_MV_per_cm": {"r²SCAN+rVV10": [16.9, 19.7], "r²SCAN": [17.7, 21.3], "PBEsol": [17.8, 21.2], "LDA": [18.3, 20.7]}, "reversed_state's_energy_meV_per_formula_unit": {"r²SCAN+rVV10": 3.1, "r²SCAN": 3.3, "PBEsol": 3.0, "LDA": 3.0}, "r²SCAN+rVV10": {"anions'_mean_travel_against_the_cations_A": 0.698, "effective_charge_of_an_anion_over_that_travel_e": -2.04, "images": {"charge_switched_uC_per_cm2": [0.0, 8.3, 19.6, 33.8, 50.5, 68.8, 88.1, 104.3, 117.7, 128.1, 136.0], "energy_meV_per_formula_unit": [0.0, 9.3, 42.5, 90.5, 129.2, 143.9, 132.2, 98.2, 44.8, 12.2, 3.1], "largest_force_left_eV_per_A": 0.04}}, "top": {"r²SCAN+rVV10": {"a_b_c_A": [5.284, 4.953, 5.021], "volume_per_cation_site_A3": 32.85, "by_element": {"Ta": {"coordination": 6.0, "bond_A": 2.015, "bader_charge_e": 3.01}, "Hf": {"coordination": 6.3, "bond_A": 2.119, "bader_charge_e": 2.72}, "Zr": {"coordination": 6.2, "bond_A": 2.132, "bader_charge_e": 2.67}, "Ca": {"coordination": 6.4, "bond_A": 2.316, "bader_charge_e": 1.58}, "O": {"coordination": 3.0, "bond_A": 2.102, "bader_charge_e": -1.33}}, "mean_anion_shifts_from_fluorite_A": {"tetragonal_along_a": 0.368, "polar_along_c": 0.636, "antipolar_along_c": 0.637}}, "gap_eV": {"r²SCAN+rVV10": 3.71, "HSE06": 4.75}}}}, "easiest_uniform_route": {"r²SCAN+rVV10": "by the tetragonal structure", "HSE06": "with the layers changing roles"}, "lowest_free_path_found": {"search": "PET-MAD relaxed 14 paths, towards 3 reversed states. The one that was kept, by its r²SCAN+rVV10 top, began as the route by the tetragonal structure, taken as a moving front. It has 2 high summits in PET-MAD, of which r²SCAN+rVV10 refined 1.", "barrier_meV_per_formula_unit": {"r²SCAN+rVV10": 40.3, "r²SCAN": 38.2, "PBEsol": 38.3, "LDA": 32.9, "HSE06": 36.7}, "r²SCAN+rVV10": {"barrier_eV_per_cell": 1.29, "barrier_over_the_lowest_uniform_one": 0.77, "rows_of_oxygen_at_the_top": {"under a fifth of the way": 1, "on their way": 7, "over four fifths of the way": 0}}, "top": {"r²SCAN+rVV10": {"a_b_c_A": [5.221, 5.067, 5.081], "volume_per_cation_site_A3": 33.61, "by_element": {"Ta": {"coordination": 5.9, "bond_A": 2.011, "bader_charge_e": 3.03}, "Hf": {"coordination": 6.4, "bond_A": 2.125, "bader_charge_e": 2.73}, "Zr": {"coordination": 6.4, "bond_A": 2.138, "bader_charge_e": 2.69}, "Ca": {"coordination": 7.5, "bond_A": 2.342, "bader_charge_e": 1.59}, "O": {"coordination": 3.1, "bond_A": 2.119, "bader_charge_e": -1.34}}, "mean_anion_shifts_from_fluorite_A": {"tetragonal_along_a": 0.299, "polar_along_c": 0.09, "antipolar_along_c": 0.038}}, "gap_eV": {"r²SCAN+rVV10": 4.2, "HSE06": 5.33}}}, "changes": {"from": "Hf0.5Zr0.5O2, stress-free", "the barrier to uniform reversal by the tetragonal structure, in meV per formula unit": {"r²SCAN+rVV10": -9.7, "PBEsol": -8.1, "LDA": -9.2, "HSE06": -11.8, "methods_agree_on_the_sign": "yes among these, but there is no value in r²SCAN"}, "the barrier to uniform reversal with the layers changing roles, in meV per formula unit": "Not compared, as the two cases' bands pass by different structures halfway.", "the barrier to uniform reversal across the cation planes, in meV per formula unit": {"r²SCAN+rVV10": -4.2, "r²SCAN": -6.9, "PBEsol": -9.8, "LDA": -8.2, "HSE06": -9.8, "methods_agree_on_the_sign": "yes"}, "the barrier on the lowest free path found, in meV per formula unit": {"r²SCAN+rVV10": -16.5, "r²SCAN": -23.2, "PBEsol": -18.0, "LDA": -23.0, "methods_agree_on_the_sign": "yes", "note": "The two paths lead to different reversed states, by different routes, which the methods can rank differently."}, "the polarisation that reverses by the tetragonal structure, in μC/cm²": {"r²SCAN+rVV10": -0.8, "r²SCAN": -1.4, "PBEsol": -1.0, "LDA": -0.6, "methods_agree_on_the_sign": "yes"}, "the polarisation that reverses across the cation planes, in μC/cm²": {"r²SCAN+rVV10": 0.7, "r²SCAN": 1.2, "PBEsol": 0.9, "LDA": 0.7, "methods_agree_on_the_sign": "yes"}}, "r²SCAN+rVV10_structure_at_the_top_by_the_tetragonal_structure": {"cell_A": [[10.474, 0.0, 0.0], [0.0, 10.135, 0.0], [0.0, 0.0, 10.164]], "fractional_positions": {"Ta": "0.0164 0.9944 0.0117; 0.4980 0.5075 0.5132; 0.4908 0.7455 0.7667; 0.7503 0.4876 0.2535", "Hf": "0.0045 0.9969 0.5011; 0.9838 0.2456 0.7561; 0.0060 0.4963 0.5082; 0.9919 0.7373 0.2547; 0.2528 0.2442 0.5113; 0.2446 0.7539 0.5142; 0.4868 0.2494 0.7571; 0.4903 0.4940 0.0175; 0.4939 0.7508 0.2743; 0.7374 0.0045 0.7579; 0.7506 0.2512 0.0011; 0.7620 0.2391 0.4964; 0.7428 0.7438 0.0186", "Zr": "0.0023 0.2417 0.2555; 0.0120 0.4980 0.0120; 0.9922 0.7431 0.7552; 0.2542 0.0074 0.2654; 0.2421 0.0062 0.7615; 0.2607 0.2526 0.0211; 0.2395 0.4968 0.7679; 0.2574 0.7452 0.0243; 0.5086 0.0080 0.0139; 0.5107 0.0127 0.5061; 0.7440 0.9928 0.2573; 0.7440 0.5004 0.7631; 0.7567 0.7411 0.5100", "Ca": "0.2492 0.5029 0.2716; 0.5022 0.2550 0.2621", "O": "0.1501 0.1266 0.1384; 0.1091 0.1272 0.3881; 0.1413 0.1373 0.6429; 0.0884 0.1221 0.8879; 0.0970 0.3759 0.1479; 0.1462 0.3767 0.4199; 0.0739 0.3983 0.6691; 0.1539 0.3793 0.9070; 0.1334 0.6389 0.1360; 0.0936 0.6390 0.3977; 0.1492 0.6313 0.6416; 0.0967 0.6300 0.8859; 0.0890 0.8884 0.1510; 0.1559 0.8864 0.3999; 0.0901 0.8854 0.6470; 0.1723 0.8921 0.9149; 0.3928 0.1073 0.1376; 0.3598 0.1216 0.3964; 0.3941 0.1056 0.6439; 0.3480 0.1211 0.8885; 0.3617 0.3730 0.1335; 0.4075 0.3764 0.4262; 0.3248 0.3487 0.6640; 0.4023 0.3697 0.8925; 0.4080 0.6256 0.1460; 0.3598 0.6264 0.4192; 0.4110 0.6004 0.6631; 0.3456 0.6176 0.8983; 0.3401 0.8555 0.1703; 0.4047 0.8709 0.4157; 0.3323 0.8377 0.6790; 0.4256 0.8551 0.9111; 0.6598 0.1208 0.1241; 0.6241 0.1250 0.3871; 0.6442 0.1374 0.6331; 0.5951 0.1342 0.8821; 0.6175 0.3993 0.1408; 0.6629 0.3963 0.3996; 0.5769 0.3977 0.6486; 0.6477 0.3859 0.8945; 0.6589 0.6382 0.1716; 0.5960 0.6328 0.4132; 0.6469 0.6490 0.6606; 0.5891 0.6424 0.9061; 0.5913 0.8798 0.1553; 0.6541 0.8787 0.4039; 0.5732 0.8898 0.6716; 0.6747 0.8950 0.9119; 0.9098 0.1176 0.1081; 0.8640 0.1157 0.3659; 0.8964 0.1240 0.6151; 0.8375 0.1397 0.8603; 0.8452 0.3547 0.1560; 0.9037 0.3635 0.3954; 0.8291 0.3619 0.6484; 0.8986 0.3761 0.8988; 0.8903 0.6023 0.1388; 0.8447 0.6122 0.3792; 0.8946 0.6194 0.6306; 0.8437 0.6370 0.8829; 0.8478 0.8590 0.1434; 0.9043 0.8607 0.3953; 0.8354 0.8694 0.6473; 0.9252 0.8865 0.8930"}}, "notes_on_the_results": {"doubts": ["In r²SCAN the band by the tetragonal structure doubles back, so its top (49.6 meV per formula unit) isn't counted as this route's barrier.", "In PBEsol the band with the layers changing roles settled on another way than in r²SCAN+rVV10, so its top (52.6 meV per formula unit) isn't counted as this route's barrier.", "In LDA the band with the layers changing roles settled on another way than in r²SCAN+rVV10, so its top (52.5 meV per formula unit) isn't counted as this route's barrier."]}, "run_times": ["tighter r²SCAN+rVV10 relaxations of the phases in our DFT code, 14 runs (96 atoms): 62 to 198 s each on 8 vCPUs (AMD EPYC 9755).", "one route's r²SCAN+rVV10 relaxations and elastic bands in our DFT code, with starts and steps from PET-MAD, 4 runs (96 atoms): 666 to 3,021 s each on 8 vCPUs (AMD EPYC 9755).", "a search for paths with PET-MAD, and its r²SCAN+rVV10 saddles in our DFT code, 2 runs (96 atoms): 1,211 to 1,823 s each on 16 vCPUs (AMD EPYC 9755, Intel Xeon 6975P-C).", "r²SCAN+rVV10 single points in our DFT code, with a search for lower electronic states and Bader charges (96 atoms): 1,745 s on 8 vCPUs (AMD EPYC 9755).", "the phases, bands and saddle relaxed again in r²SCAN, in our DFT code, with steps from PET-MAD (96 atoms): 5,737 s on 8 vCPUs (AMD EPYC 9755).", "tighter r²SCAN relaxations of the phases in our DFT code (96 atoms): 263 s on 8 vCPUs (AMD EPYC 9755).", "r²SCAN single points in our DFT code, with a search for lower electronic states (96 atoms): 719 s on 8 vCPUs (AMD EPYC 9755).", "the phases, bands and saddle relaxed again in PBEsol, in our DFT code, with steps from PET-MAD (96 atoms): 2,043 s on 8 vCPUs (AMD EPYC 9755).", "tighter PBEsol relaxations of the phases in our DFT code (96 atoms): 279 s on 8 vCPUs (AMD EPYC 9755).", "PBEsol single points in our DFT code, with a search for lower electronic states (96 atoms): 172 s on 8 vCPUs (AMD EPYC 9755).", "the phases, bands and saddle relaxed again in LDA, in our DFT code, with steps from PET-MAD (96 atoms): 2,851 s on 8 vCPUs (AMD EPYC 9755).", "tighter LDA relaxations of the phases in our DFT code (96 atoms): 110 s on 8 vCPUs (AMD EPYC 9755).", "LDA single points in our DFT code, with a search for lower electronic states (96 atoms): 212 s on 8 vCPUs (AMD EPYC 9755).", "HSE06 single points in our DFT code, with a search for lower electronic states (96 atoms): 68 s on one H100.", "r²SCAN+rVV10 single points in our DFT code, with a search for lower electronic states and Berry phases (96 atoms): 3,016 s on 8 vCPUs (AMD EPYC 9755).", "r²SCAN single points in our DFT code, with a search for lower electronic states and Berry phases (96 atoms): 3,832 s on 8 vCPUs (AMD EPYC 9755).", "PBEsol single points in our DFT code, with a search for lower electronic states and Berry phases (96 atoms): 799 s on 8 vCPUs (AMD EPYC 9755).", "LDA single points in our DFT code, with a search for lower electronic states and Berry phases (96 atoms): 693 s on 8 vCPUs (AMD EPYC 9755).", "r²SCAN+rVV10 single points in our DFT code, with a search for lower electronic states, 2 runs (96 atoms): 324 to 349 s each on 8 vCPUs (AMD EPYC 9755)."]}